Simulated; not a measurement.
{"formula": "HgCd4O5", "space_group": "I4/m", "property": "Bader charges", "method": {"name": "r²SCAN, with Bader's analysis of the density", "program": "our DFT code", "known_error": "In our tests on over 100 crystals, our DFT code's and VASP's mean charges of an element differed by 0.01 e in the median, and by about 0.3 e at most, in perchlorates, where our DFT code's match a calculation with all the electrons."}, "notes": ["Sites are numbered by element in the order of the structure's list, and are given only where an element's atoms differ by 0.05 e or more.", "A Bader charge is not an oxidation state: in a salt it's usually smaller, and in an alloy it also counts how the atoms share the space.", "Our own script averages the atoms' charges, and gives any maximum of the density on a bond between two like atoms of a non-metal or metalloid to those atoms.", "Electrons between the atoms, as in an electride, count as an atom's unless the density has a maximum there.", "The values leave out spin–orbit coupling."], "structure": {"cell": {"a": 7.514, "c": 4.711}, "sites": [["Hg", "2a", 0, 0, 0], ["Cd", "8h", 0.1989, 0.3969, 0], ["O", "2b", 0, 0, 0.5], ["O", "8h", 0.1061, 0.6912, 0]], "relaxed_in": "r²SCAN", "starting_structure": "a calculated one from the Alexandria database"}, "values": {"mean_charges_e": {"Hg": 0.95, "Cd": 1.26, "O": -1.2}, "charges_of_unlike_sites_e": {"O1": -1.15, "O2": -1.21}, "mean_basin_volumes_Å3": {"Hg": 17.3, "Cd": 13.9, "O": 12.0}}, "ground_state": {"method": "r²SCAN", "program": "our DFT code", "energy_above_hull_meV_per_atom": 46, "magnetic_order": "none"}, "run_times": {"this_property": ["Our DFT code, r²SCAN single point with Bader charges (10 atoms, 768 k-points): 15 s on 4 vCPUs (AMD EPYC)."]}}